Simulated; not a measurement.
{"formula": "RbCuZrSe3", "space_group": "Cmcm", "property": "relaxed structure and ground state", "method": {"name": "LDA", "program": "dft", "in_general": "The crystal is relaxed with density functional theory in a plane-wave PAW code, using LDA, the local density approximation, with spin. DFT starts from a learned potential's guess (PET-MAD or PET-OMat) where that lies near the starting structure, and from the starting structure too where the guess goes far. A few collinear magnetic orders are tried wherever a moment survives, and the relaxation keeps the starting symmetry unless such an order lowers it. All this is at 0 K, for perfectly ordered crystals, without zero-point energy, spin–orbit coupling, a Hubbard U or long-range dispersion forces.", "caveats": ["Its PAW files were made for PBE, and in tests two programs' LDA formation energies typically differed by 0.01 eV per atom, and by 0.02 in oxides."]}, "values": {"volume_Å3_per_atom": 23.48, "density_g_per_cm3": 5.62, "formation_energy_eV_per_atom": -1.159, "band_gap_eV": 0.09, "least_direct_gap_eV": 0.09, "magnetic_order": "none"}, "structure": {"cell": {"a": 3.814, "b": 14.8, "c": 9.984}, "sites": [["Rb", "4c", 0, 0.2532, 0.25], ["Cu", "4c", 0, 0.5326, 0.25], ["Zr", "4a", 0, 0, 0], ["Se", "4c", 0, 0.9346, 0.25], ["Se", "8f", 0, 0.378, 0.5534]], "relaxed_in": "LDA", "starting_structure": "a calculated one from the Alexandria database", "before_relaxation": {"space_group": "Cmcm", "cell": {"a": 3.933, "b": 15.591, "c": 10.269}, "sites": [["Rb", "4c", 0, 0.2526, 0.25], ["Cu", "4c", 0, 0.5312, 0.25], ["Zr", "4a", 0, 0, 0], ["Se", "4c", 0, 0.9361, 0.25], ["Se", "8f", 0, 0.3829, 0.5531]]}}, "notes_on_the_results": {"notes": ["Relaxed RbCuZrSe₃: space group Cmcm, 12 atoms in the primitive cell, 23.48 Å³ per atom, 5.62 g/cm³", "Neighbours: Rb has 8 Se (2 at 3.29, 4 at 3.36 and 2 at 3.55 Å). Cu has 4 Se (2 at 2.37 and 2 at 2.40 Å) and 4 Zr at 3.18 Å [CuSe₄ tetrahedron, angles 106 to 112°]. Zr has 6 Se at 2.68 Å and 4 Cu at 3.18 Å [ZrSe₆ octahedron, angles 87 to 93°]. Se1 has 2 Cu at 2.40 Å (106° apart), 2 Zr at 2.68 Å and 2 Rb at 3.29 Å. Se2 has 1 Cu at 2.37 Å, 2 Zr at 2.68 Å and 3 Rb (2 at 3.36 and 1 at 3.55 Å). The shortest Rb–Cu distance is 3.78 Å, Rb–Rb 3.81 Å, Cu–Cu 3.81 Å and Zr–Zr 3.81 Å.", "Formation energy: −1.159 eV per atom, from bcc Rb (space group Im-3m), fcc Cu (space group Fm-3m), ω-Zr (space group P6/mmm; LDA puts this form 15 meV per atom lower than hcp Zr) and trigonal Se (space group P3_121).", "Magnetism: no moments. No lower state came from starting with parallel spins.", "Band gap (LDA): 0.09 eV, direct, at Γ."]}, "run_times": {"this_calculation": ["The learned potential PET-MAD, first guess at the structure, which DFT may not use (12 atoms): 10 s on 4 vCPUs (Intel Xeon).", "LDA single point, 5 runs (12 atoms): from 12 s (48 k-points, spin-polarised) to 30 s (320 k-points) on 4 vCPUs, summing to 89 s.", "LDA relaxation (12 atoms, 81 k-points, 6 steps): 27 s on 4 vCPUs (Intel Xeon).", "LDA relaxation (12 atoms, 144 k-points, 2 steps): 7 s on 16 vCPUs (AMD EPYC).", "LDA single point with band energies (12 atoms, 160 k-points, bands at 168 k-points): 12 s on 16 vCPUs (AMD EPYC).", "LDA single point with band energies (12 atoms, 160 k-points, bands at 4 k-points): 21 s on 4 vCPUs (Intel Xeon).", "Together these used 15 vCPU-minutes."]}}